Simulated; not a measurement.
{"material": "amorphous As₁₅Ge₁₄Se₅₁Te₂₀", "family": "selector and phase-change alloys", "design": {"base": "Se", "second": "As", "second_percent": 15, "third": "Te", "third_percent": 20, "fourth": "Ge", "fourth_percent": 14}, "nominal_atomic_percent": {"As": 15.0, "Ge": 14.0, "Se": 51.0, "Te": 20.0}, "method": "One cell of this glass, which learned potentials quenched from the melt and DFT then relaxed. One cell's values scatter about the glass's. The melts were cooled under a load, which was chosen to bring six trial glasses near their measured densities. So fast a quench leaves more disorder than a real glass has, and the composition may really crystallise or unmix. VASP then calculated the cells in r²SCAN+rVV10 at one k-point, without spin. A cell counts as relaxed if no force is over 0.15 eV/Å. A learned potential proposes how the ions follow a strain or a field, and directions in which it slides are pinned. That can leave one cell's modulus a fifth too high. The moduli are Voigt's averages, an upper bound. Neighbours are counted within 0.4 Å of the sum of their covalent radii but not across four-membered rings, and their means are over the atoms. The mean bond length averages each kind of bond's median. The formation energy is from the elements' crystals and molecules, whose runs had their own cutoff and k-meshes, with no correction. The electrons' responses are plain r²SCAN's. The spectrum is of independent electrons on a finer mesh, with the empty bands raised by HSE06's shift. Tauc's line is fitted where α is 100,000 to 400,000 per cm. The index is at 1550 nm, from that spectrum alone. The index leaves out the defects' absorption, below the Tauc gap or under 0.25 eV in r²SCAN. A nearly gapless cell's index can be a fifth from the others'.", "check_against_measurements": {"summary": "Against measurements on chalcogenide films and glasses, this method's mean error, and its root-mean-square error in a change, were: density 3% low and 4% (32 cases, and 1 with no value); Young's modulus 14% low and 20% (32 cases); index 7% high and 11% (18 cases); dielectric constant κ 4% high and 24% (8 cases, and 2 with no value); Tauc gap 22% low and 29% (27 cases). Over amorphous materials of all sorts, they were 1% high and 2% for 50 bond lengths, and 1% high and 13% for 53 coordination numbers. Between like materials the Tauc gap did no better than predicting no change. There were too few cases to judge dielectric constant κ. No formation energy or thermal conductivity was compared.", "properties": {"density": {"bar": "met", "least_change_taken_as_resolved": "10%"}, "Young's modulus": {"bar": "missed, with an error in a change of 20%, against a bar of 13% and 44% for predicting no change", "least_change_taken_as_resolved": "22%"}, "refractive index": {"bar": "missed, with an error in a change of 11%, against a bar of 3.5% and 22% for predicting no change", "least_change_taken_as_resolved": "13%"}, "mean bond length": {"bar": "missed, with an error in a change of 2.7% among films, against a bar of 2% and 22% for predicting no change", "least_change_taken_as_resolved": "4%"}, "mean coordination number": {"bar": "missed, with an error in a change of 13% (15% among films), against a bar of 10% and 69% for predicting no change", "least_change_taken_as_resolved": "17%"}}, "failed": {"Tauc gap, between like materials": "an error in a change of 29%, against a bar of 9% and 24% for predicting no change"}}, "atoms_in_the_cell": {"As": 14, "Ge": 14, "Se": 50, "Te": 20}, "density_g_per_cm3": 4.697, "youngs_modulus_gpa": 14.35, "mean_coordination": 2.429, "mean_bond_length_angstrom": 2.472, "formation_energy_ev_per_atom": -0.064, "bulk_modulus_gpa": 13.472, "shear_modulus_gpa": 5.426, "failures": [], "structure_from_the_learned_potential": {"cubic_cell_side_angstrom": 14.438, "positions_angstrom": {"As": [[1.599, 4.906, 11.374], [1.746, 0.193, 6.092], [12.585, 5.59, 1.03], [12.645, 0.285, 6.808], [4.883, 4.11, 3.131], [0.007, 5.589, 7.363], [11.832, 8.334, 4.254], [9.256, 13.821, 7.063], [6.455, 9.377, 3.27], [7.376, 1.6, 3.008], [8.387, 11.196, 10.842], [2.012, 11.301, 13.086], [11.352, 6.596, 8.43], [5.181, 10.9, 10.754]], "Ge": [[9.676, 9.289, 9.994], [5.198, 7.603, 5.769], [11.73, 11.17, 5.871], [8.416, 13.468, 1.498], [8.673, 6.299, 10.009], [13.927, 8.776, 0.377], [13.354, 3.203, 12.746], [11.003, 12.919, 13.561], [5.45, 12.298, 13.984], [7.26, 3.342, 11.584], [10.657, 1.884, 12.564], [12.431, 10.683, 11.951], [1.795, 2.63, 8.379], [4.596, 4.504, 13.828]], "Se": [[9.968, 7.532, 11.604], [14.218, 11.048, 1.043], [7.601, 2.245, 6.271], [3.346, 6.097, 12.554], [11.478, 10.695, 3.559], [11.808, 7.886, 0.997], [3.139, 2.183, 6.438], [6.614, 9.527, 5.646], [9.14, 3.694, 12.995], [5.819, 13.156, 11.824], [7.015, 4.467, 1.941], [4.317, 13.863, 0.92], [9.513, 14.247, 12.268], [7.817, 1.662, 10.018], [6.584, 5.447, 10.714], [6.052, 5.707, 6.963], [6.44, 5.818, 0.093], [3.272, 4.055, 1.308], [5.016, 1.661, 3.389], [4.079, 10.351, 13.809], [13.811, 8.816, 12.426], [10.308, 5.068, 1.649], [1.785, 0.11, 3.657], [12.659, 5.448, 13.013], [10.054, 4.657, 9.081], [7.511, 11.507, 0.492], [9.481, 7.796, 4.781], [13.503, 6.409, 9.46], [5.291, 2.541, 12.692], [8.566, 8.26, 2.686], [10.99, 0.082, 8.564], [12.225, 2.337, 10.835], [9.56, 11.418, 6.824], [1.275, 2.905, 12.704], [8.289, 8.077, 8.454], [3.279, 8.241, 7.0], [10.811, 13.396, 1.438], [7.582, 1.035, 0.646], [13.183, 12.89, 12.559], [12.524, 9.004, 6.474], [14.067, 3.254, 7.738], [7.733, 13.71, 3.764], [3.332, 12.841, 6.512], [6.963, 9.621, 11.915], [1.16, 0.615, 9.392], [12.249, 1.855, 14.371], [13.543, 12.495, 6.629], [2.833, 10.426, 3.428], [3.093, 4.177, 9.606], [10.448, 10.614, 13.284]], "Te": [[7.973, 4.754, 5.493], [2.295, 11.841, 10.423], [4.073, 12.547, 4.079], [12.088, 5.514, 6.105], [4.712, 7.35, 3.261], [1.438, 7.174, 1.002], [13.405, 3.591, 3.759], [12.01, 10.388, 9.451], [10.747, 0.107, 4.98], [6.788, 11.603, 8.748], [2.048, 13.727, 14.201], [0.265, 10.786, 3.51], [1.934, 8.733, 10.63], [1.695, 4.623, 4.472], [13.781, 0.852, 3.281], [5.999, 1.916, 8.181], [10.487, 3.083, 3.32], [0.776, 7.093, 3.728], [3.434, 0.026, 10.551], [4.322, 8.268, 9.382]]}}, "structure_relaxed_by_dft": {"cubic_cell_side_angstrom": 14.468, "positions_angstrom": {"As": [[1.517, 4.848, 11.364], [1.725, 0.105, 6.083], [12.554, 5.656, 0.951], [12.781, 0.144, 7.094], [4.836, 4.159, 3.014], [14.46, 5.575, 7.439], [11.812, 8.302, 4.291], [9.35, 13.841, 7.05], [6.402, 9.719, 3.279], [7.547, 1.668, 3.181], [8.437, 11.218, 10.843], [1.981, 11.38, 13.43], [11.255, 6.468, 8.393], [5.18, 11.124, 10.735]], "Ge": [[9.635, 9.237, 10.028], [5.421, 7.506, 5.65], [11.805, 11.102, 6.07], [8.441, 13.523, 1.555], [8.522, 6.266, 9.943], [13.944, 8.86, 0.475], [13.253, 3.242, 12.755], [10.947, 12.945, 13.589], [5.447, 12.443, 14.069], [7.171, 3.308, 11.443], [10.558, 1.902, 12.575], [12.422, 10.651, 12.04], [1.682, 2.518, 8.41], [4.515, 4.387, 13.758]], "Se": [[9.709, 7.471, 11.646], [14.113, 11.13, 1.173], [8.325, 2.432, 6.157], [3.274, 6.022, 12.527], [11.65, 10.752, 3.725], [11.814, 7.955, 1.043], [3.098, 2.083, 6.541], [6.525, 9.637, 5.672], [8.995, 3.688, 12.937], [5.738, 13.276, 11.865], [6.956, 4.38, 1.772], [4.427, 14.107, 0.933], [9.418, 14.285, 12.344], [7.673, 1.567, 9.886], [6.414, 5.391, 10.586], [6.459, 5.667, 6.706], [6.312, 5.765, 0.004], [3.248, 3.786, 1.205], [5.197, 1.839, 3.733], [4.115, 10.473, 14.004], [13.925, 8.902, 12.543], [10.284, 5.085, 1.562], [1.875, 0.077, 3.681], [12.643, 5.526, 12.966], [9.895, 4.581, 9.058], [7.536, 11.611, 0.457], [9.375, 7.922, 4.528], [13.374, 6.257, 9.502], [5.244, 2.448, 12.602], [8.635, 9.029, 2.585], [10.998, 14.355, 8.711], [12.142, 2.331, 10.847], [9.555, 11.438, 6.794], [1.141, 2.887, 12.741], [8.287, 8.097, 8.4], [3.39, 7.735, 6.885], [10.831, 13.389, 1.444], [7.568, 1.069, 0.772], [13.138, 12.88, 12.617], [12.447, 8.873, 6.584], [14.045, 3.221, 7.655], [7.872, 13.794, 3.862], [3.361, 12.804, 6.531], [6.834, 9.723, 11.857], [0.956, 0.538, 9.468], [12.125, 1.923, 14.405], [13.652, 12.34, 6.887], [2.871, 10.512, 3.392], [3.034, 4.0, 9.667], [10.398, 10.626, 13.319]], "Te": [[8.555, 4.917, 5.203], [2.068, 11.905, 10.741], [4.115, 12.599, 4.112], [12.11, 5.421, 6.087], [5.005, 7.44, 3.131], [1.435, 7.278, 1.096], [13.699, 3.695, 3.6], [12.065, 10.144, 9.545], [11.056, 0.097, 5.11], [6.837, 11.68, 8.758], [2.039, 13.781, 0.004], [0.305, 10.838, 3.615], [2.106, 8.756, 10.45], [1.823, 4.668, 4.625], [13.841, 0.897, 3.526], [6.376, 2.095, 7.737], [10.657, 3.179, 3.273], [0.86, 7.144, 3.841], [3.207, 0.027, 10.683], [4.423, 8.313, 9.183]]}}, "run_times": ["melt and quench on a learned NEP in LAMMPS, and an anneal on PET-MAD-S 1.6, 6 runs (98 to 102 atoms): 1,187 to 1,801 s each on 4 vCPUs (AMD EPYC).", "r²SCAN+rVV10 relaxation in VASP, 6 runs (98 to 102 atoms): 503 to 2,281 s each on 16 vCPUs (AMD EPYC).", "r²SCAN response to a field in VASP, 3 runs (98 to 102 atoms): 1,247 to 2,367 s each on 16 vCPUs (AMD EPYC, Intel Xeon).", "r²SCAN+rVV10 force constants in VASP, 3 runs (98 to 102 atoms): 698 to 796 s each on 16 vCPUs (AMD EPYC).", "r²SCAN+rVV10 elastic constants in VASP, 6 runs (98 to 102 atoms): 961 to 2,645 s each on 16 vCPUs (AMD EPYC, Intel Xeon).", "HSE06 levels in VASP, 4 runs (98 to 102 atoms): 152 to 669 s each on 16 vCPUs (AMD EPYC, Intel Xeon).", "r²SCAN optical spectrum in VASP, 4 runs (98 to 102 atoms): 445 to 866 s each on 16 vCPUs (AMD EPYC, Intel Xeon).", "r²SCAN response to a field in VASP, with no result: 7,325 s on 16 vCPUs (AMD EPYC)."]}